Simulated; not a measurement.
{"material": "amorphous SiO₂/largely crystalline HfO₂ with an oxide layer of 75% Ge and 25% Ti", "family": "dipole layers between amorphous silica and largely crystalline hafnia", "design": {"dopant": "Ge", "codopant": "Ti", "share": 25}, "added_cations_1e14_per_cm2": {"Ge": 5.44, "Ti": 1.81}, "method": "Learned potentials made this structure. NEP89 quenched the two films, and PET-MAD relaxed them, and then, with every mass set to 25 u, melted the middle of the stack at 5000 K, held it at 3200 K for 4.5 ps, cooled it to 1400 K in 9 ps and then to 100 K, and relaxed it. r²SCAN at 500 eV (PAW, Γ point, dipole correction) then relaxed it for up to 12 steps, towards 0.12 eV/Å. Atoms tagged 0 stayed where the potentials put them, and those tagged 2 moved as one body. The undoped stacks' and crystalline oxides' values were calculated beforehand in the DFT code, with the same PAW files. A threshold shift is the vacuum step of a blank, which is the same stack with a layer of HfO₂, less this stack's.", "check_against_measurements": "This method missed its check: for six elements, differences between mean shifts were 0.32 V off, where 0.25 was allowed and predicting no change gives 0.44. That supports a large change's direction, and not its size. The other quantities are unchecked. No measured shift was compared for Ge. Measured with Ti alone, in other stacks: about +0.25 V for 1 nm of its oxide (Maeng et al., Applied Physics Letters 96, 082905, 2010).", "limits": "There is no silicon channel, gate metal or fixed charge, and the layer was put at the interface by hand. The potentials have no explicit long-range electrostatics. PET-MAD's energies favour large dipoles more than r²SCAN's do, so it probably exaggerates differences between layers. The slab's free faces can set its gap. The melt's height is fixed by an assumed volume for each oxide, which the added thickness mostly repeats.", "note": "This is one small glass. Its step scatters from glass to glass by 0.6 to 1.2 V, depending on the layer, so only the mean of many is a prediction. A state's shares are as the DFT code divides it among the atoms, and another division would give other shares.", "zero_of_the_shifts": "The blank only adds HfO₂ to HfO₂, which should shift nothing, yet its vacuum step lies 0.26 ± 0.05 V from that of the stack with no layer, for an unknown cause. So the zero of these shifts is unsure by about that much, and those from the blank were mostly more negative than the measured ones. This layer's mean shift is negative from the blank and positive from the stack with no layer, so the calculation doesn't show which way it moves a threshold.", "threshold_shift_of_all_cells_V": {"mean": -0.03, "standard_error": 0.064, "cells": 124, "mean_from_the_stack_with_no_layer": 0.237}, "r2SCAN": {"vacuum_step_hafnia_less_silica_eV": -1.792, "slab_gap_eV": 3.666, "highest_filled_state_shares": {"O": 0.95, "Si": 0.04, "Hf": 0.0, "Ti": 0.0, "Ge": 0.01}, "lowest_empty_state_shares": {"O": 0.21, "Si": 0.01, "Hf": 0.02, "Ti": 0.75, "Ge": 0.02}, "threshold_shift_V": 0.453, "largest_force_left_eV_per_angstrom": 0.083, "dopants": {"Ge": {"effective_coordination_number": 4.33, "oxygen_bond_angstrom": 1.784, "share_of_its_oxygens_on_Si": 0.36, "share_of_its_oxygens_on_Hf": 0.52}, "Ti": {"effective_coordination_number": 3.95, "oxygen_bond_angstrom": 1.828, "share_of_its_oxygens_on_Si": 0.29, "share_of_its_oxygens_on_Hf": 0.29}}, "Si_O_Si_bridges": 43, "oxygens_on_one_Si": 11, "O_O_bonds": 0}, "structure_from_the_learned_potentials": {"cell_angstrom": [10.5, 10.5, 30.0], "elements": "O Si O O O O Si O O O Si O O O Si O O Si O Si O Si O O O Si O Si Si O Si Si O O O O Si O O O O O Si O O O O O Si Si Si Si O O O O O O O O Si O O Si Si Si O O Si O Si O Hf O O O Hf Hf Hf O O O Hf Hf O O O Hf Hf O O Hf O O O O Hf O O Hf Hf Hf O O O O O O Hf O Hf O O O O O Hf O Hf Hf O Hf O Hf O O O O O O Hf O Hf O O O O O Hf Hf O O O O O O O O Ti O Ge Ge O Ge O O O Ge O O Ti O Ge O O O Ge O", "tags": "101011110110010110111010100010111101110000100001001010100100000101101100222222211122122112121111122112221122211121212121212121212211221212111211111111111111111111111111", "positions_angstrom": [[4.701, 5.214, 12.967], [9.276, 6.598, 9.206], [1.482, 9.975, 10.561], [2.996, 5.014, 5.489], [9.099, 0.754, 13.122], [7.933, 8.518, 12.743], [7.836, 5.817, 17.455], [9.866, 9.451, 11.551], [1.563, 6.036, 7.22], [8.643, 6.532, 10.749], [0.922, 9.163, 11.828], [9.256, 2.443, 7.774], [2.486, 1.594, 9.214], [7.854, 9.489, 15.401], [8.118, 1.306, 7.663], [7.32, 0.137, 11.361], [4.884, 9.202, 14.055], [5.619, 5.34, 8.76], [3.512, 0.879, 11.513], [2.776, 0.316, 10.199], [7.593, 4.202, 17.715], [3.418, 9.474, 7.743], [2.992, 3.386, 10.863], [8.483, 7.932, 8.688], [4.105, 2.909, 13.148], [4.455, 5.193, 6.192], [5.246, 6.572, 5.83], [1.819, 4.564, 6.557], [7.323, 5.729, 14.698], [4.248, 5.209, 7.85], [4.103, 2.396, 11.622], [1.359, 3.566, 10.543], [2.316, 5.615, 13.243], [1.17, 5.123, 10.985], [0.328, 7.123, 9.153], [2.376, 2.248, 17.184], [8.514, 9.974, 12.244], [1.084, 7.557, 11.868], [0.644, 3.569, 9.061], [4.739, 2.2, 7.906], [10.146, 8.079, 6.778], [4.772, 8.794, 7.167], [7.73, 7.021, 12.039], [6.522, 4.073, 8.241], [7.016, 1.912, 6.629], [3.622, 9.763, 9.346], [6.17, 6.789, 8.288], [5.604, 2.241, 10.966], [5.922, 2.996, 7.15], [5.887, 7.631, 6.915], [7.074, 1.595, 10.653], [8.675, 8.676, 7.262], [9.615, 3.46, 13.662], [8.685, 10.321, 7.311], [0.536, 2.484, 11.462], [0.257, 4.085, 6.453], [2.465, 3.141, 7.078], [0.443, 5.547, 15.071], [2.119, 8.528, 7.596], [7.323, 1.287, 9.077], [10.026, 3.853, 7.907], [3.101, 0.407, 7.01], [5.366, 3.873, 5.89], [4.908, 6.035, 11.603], [0.922, 7.451, 7.659], [3.379, 4.331, 13.69], [6.139, 7.081, 11.702], [9.201, 5.213, 8.307], [2.007, 6.257, 11.773], [5.36, 5.133, 10.316], [3.167, 1.871, 7.758], [7.318, 8.254, 6.424], [9.742, 2.492, 22.981], [8.387, 9.496, 24.442], [3.136, 5.992, 24.452], [8.387, 5.991, 24.443], [9.755, 5.991, 22.975], [7.086, 4.239, 24.081], [9.755, 9.493, 22.973], [9.603, 6.021, 20.818], [6.825, 0.144, 19.098], [6.488, 8.022, 19.883], [1.84, 7.741, 24.082], [7.092, 7.742, 24.073], [1.947, 3.893, 18.927], [8.328, 0.756, 22.491], [5.937, 2.494, 24.51], [0.359, 2.451, 18.164], [8.442, 7.638, 20.114], [3.079, 4.234, 22.5], [4.458, 4.831, 18.795], [1.832, 0.744, 24.089], [8.93, 8.943, 18.39], [4.286, 9.573, 20.79], [4.132, 7.603, 18.907], [9.332, 1.011, 18.584], [5.287, 9.362, 18.923], [0.685, 2.492, 24.511], [5.608, 4.239, 22.697], [7.856, 10.357, 17.243], [3.257, 4.36, 20.402], [4.503, 5.992, 22.979], [0.359, 4.239, 22.698], [5.947, 5.997, 24.501], [2.002, 3.338, 14.197], [9.553, 2.462, 20.932], [3.091, 7.744, 22.497], [5.606, 0.746, 22.697], [4.49, 2.493, 22.988], [1.714, 9.503, 20.625], [2.938, 0.68, 20.436], [0.952, 7.775, 19.057], [5.948, 9.49, 24.503], [1.246, 1.2, 19.564], [5.618, 7.744, 22.685], [9.021, 6.381, 18.427], [7.085, 0.745, 24.08], [7.085, 2.653, 20.273], [4.502, 9.494, 22.981], [0.225, 9.745, 19.12], [3.128, 2.495, 24.47], [2.704, 7.754, 20.392], [8.329, 4.233, 22.493], [8.36, 4.165, 20.337], [0.695, 5.995, 24.506], [4.387, 6.086, 20.889], [3.136, 9.495, 24.453], [6.82, 4.201, 14.98], [0.359, 0.746, 22.698], [3.078, 0.756, 22.502], [3.419, 4.021, 17.229], [7.009, 5.659, 20.204], [1.834, 4.239, 24.088], [8.379, 2.494, 24.46], [3.904, 2.468, 20.785], [0.369, 7.743, 22.688], [1.959, 5.734, 17.242], [8.342, 7.744, 22.488], [8.182, 1.056, 20.389], [0.586, 5.747, 18.903], [9.344, 9.499, 20.791], [0.695, 9.489, 24.504], [8.342, 6.045, 15.941], [1.846, 5.895, 20.5], [0.004, 3.033, 16.307], [7.981, 5.928, 13.229], [5.052, 3.07, 16.764], [9.927, 4.034, 18.95], [6.262, 8.702, 15.19], [1.744, 9.656, 13.147], [2.594, 0.516, 17.091], [0.419, 3.786, 14.779], [3.476, 4.979, 15.335], [2.025, 6.157, 15.479], [6.391, 6.505, 17.748], [3.641, 0.127, 18.486], [3.466, 6.697, 11.181], [5.541, 6.336, 19.365], [1.007, 10.352, 17.327], [2.534, 7.78, 15.212], [3.096, 9.288, 14.34], [8.217, 2.627, 11.224], [9.518, 2.314, 12.363], [6.221, 6.924, 14.891], [7.472, 1.658, 16.489], [3.223, 0.08, 15.575], [6.76, 3.221, 16.46], [5.939, 9.343, 16.983]]}, "structure_after_r2SCAN": {"cell_angstrom": [10.5, 10.5, 30.0], "elements": "O Si O O O O Si O O O Si O O O Si O O Si O Si O Si O O O Si O Si Si O Si Si O O O O Si O O O O O Si O O O O O Si Si Si Si O O O O O O O O Si O O Si Si Si O O Si O Si O Hf O O O Hf Hf Hf O O O Hf Hf O O O Hf Hf O O Hf O O O O Hf O O Hf Hf Hf O O O O O O Hf O Hf O O O O O Hf O Hf Hf O Hf O Hf O O O O O O Hf O Hf O O O O O Hf Hf O O O O O O O O Ti O Ge Ge O Ge O O O Ge O O Ti O Ge O O O Ge O", "tags": "101011110110010110111010100010111101110000100001001010100100000101101100222222211122122112121111122112221122211121212121212121212211221212111211111111111111111111111111", "positions_angstrom": [[4.615, 5.263, 12.876], [9.276, 6.598, 9.206], [1.43, 9.985, 10.47], [2.996, 5.014, 5.489], [9.05, 0.745, 13.06], [7.887, 8.52, 12.655], [7.746, 6.005, 17.3], [9.759, 9.501, 11.399], [1.563, 6.036, 7.22], [8.593, 6.519, 10.714], [0.808, 9.214, 11.725], [9.256, 2.443, 7.774], [2.486, 1.594, 9.214], [7.72, 9.635, 15.219], [8.118, 1.306, 7.663], [7.203, 0.155, 11.356], [4.751, 9.31, 13.889], [5.619, 5.34, 8.76], [3.426, 0.877, 11.537], [2.752, 0.312, 10.184], [7.488, 4.398, 17.628], [3.418, 9.474, 7.743], [2.907, 3.398, 10.894], [8.483, 7.932, 8.688], [4.074, 2.947, 13.14], [4.455, 5.193, 6.192], [5.246, 6.572, 5.83], [1.819, 4.564, 6.557], [7.164, 5.831, 14.586], [4.248, 5.209, 7.85], [4.027, 2.397, 11.624], [1.284, 3.569, 10.566], [2.286, 5.787, 13.221], [1.063, 5.116, 11.04], [0.328, 7.123, 9.153], [2.254, 2.468, 16.998], [8.435, 9.988, 12.172], [0.996, 7.613, 11.791], [0.644, 3.569, 9.061], [4.739, 2.2, 7.906], [10.146, 8.079, 6.778], [4.772, 8.794, 7.167], [7.631, 7.046, 11.944], [6.522, 4.073, 8.241], [7.016, 1.912, 6.629], [3.622, 9.763, 9.346], [6.17, 6.789, 8.288], [5.5, 2.23, 10.911], [5.922, 2.996, 7.15], [5.887, 7.631, 6.915], [6.982, 1.605, 10.629], [8.675, 8.676, 7.262], [9.483, 3.51, 13.564], [8.685, 10.321, 7.311], [0.439, 2.459, 11.422], [0.257, 4.085, 6.453], [2.465, 3.141, 7.078], [0.331, 5.666, 14.9], [2.119, 8.528, 7.596], [7.323, 1.287, 9.077], [10.026, 3.853, 7.907], [3.101, 0.407, 7.01], [5.366, 3.873, 5.89], [4.824, 6.079, 11.515], [0.922, 7.451, 7.659], [3.314, 4.386, 13.599], [6.041, 7.147, 11.588], [9.201, 5.213, 8.307], [1.914, 6.314, 11.712], [5.322, 5.118, 10.301], [3.167, 1.871, 7.758], [7.318, 8.254, 6.424], [9.665, 2.772, 22.784], [8.31, 9.776, 24.244], [3.06, 6.272, 24.254], [8.31, 6.271, 24.246], [9.678, 6.271, 22.777], [7.009, 4.519, 23.883], [9.678, 9.773, 22.776], [9.528, 6.292, 20.626], [6.757, 0.37, 18.914], [6.396, 8.278, 19.677], [1.763, 8.021, 23.884], [7.015, 8.022, 23.876], [1.879, 4.105, 18.781], [8.252, 1.036, 22.294], [5.86, 2.774, 24.312], [0.259, 2.688, 18.02], [8.348, 7.887, 19.925], [3.002, 4.514, 22.303], [4.379, 5.106, 18.627], [1.756, 1.024, 23.891], [8.857, 9.158, 18.213], [4.215, 9.854, 20.605], [4.046, 7.871, 18.712], [9.254, 1.229, 18.395], [5.192, 9.64, 18.737], [0.608, 2.772, 24.314], [5.531, 4.519, 22.499], [7.765, 10.527, 17.051], [3.184, 4.624, 20.222], [4.426, 6.272, 22.782], [0.282, 4.519, 22.501], [5.87, 6.277, 24.304], [1.878, 3.457, 13.985], [9.484, 2.729, 20.72], [3.014, 8.024, 22.3], [5.53, 1.026, 22.5], [4.414, 2.773, 22.791], [1.647, 9.756, 20.443], [2.861, 0.946, 20.244], [0.886, 8.022, 18.864], [5.871, 9.77, 24.306], [1.162, 1.425, 19.38], [5.541, 8.024, 22.488], [8.932, 6.607, 18.241], [7.009, 1.025, 23.883], [7.013, 2.9, 20.082], [4.425, 9.774, 22.784], [0.16, 9.977, 18.943], [3.052, 2.775, 24.272], [2.626, 8.008, 20.2], [8.253, 4.513, 22.295], [8.267, 4.423, 20.12], [0.619, 6.275, 24.308], [4.308, 6.376, 20.704], [3.059, 9.775, 24.256], [6.623, 4.333, 14.92], [0.282, 1.026, 22.5], [3.001, 1.036, 22.305], [3.332, 4.208, 17.109], [6.932, 5.941, 20.034], [1.757, 4.519, 23.89], [8.302, 2.774, 24.263], [3.823, 2.731, 20.595], [0.292, 8.023, 22.491], [1.853, 5.911, 17.036], [8.265, 8.024, 22.29], [8.116, 1.307, 20.19], [0.52, 6.0, 18.698], [9.27, 9.77, 20.605], [0.618, 9.769, 24.307], [8.237, 6.156, 15.776], [1.776, 6.153, 20.297], [-0.121, 3.188, 16.157], [7.816, 5.937, 13.118], [4.949, 3.173, 16.772], [9.864, 4.302, 18.764], [6.126, 8.839, 15.048], [1.566, 9.746, 13.062], [2.492, 0.743, 16.894], [0.311, 3.906, 14.625], [3.398, 5.05, 15.214], [1.941, 6.271, 15.238], [6.311, 6.719, 17.563], [3.552, 0.389, 18.294], [3.366, 6.687, 11.058], [5.456, 6.607, 19.176], [0.928, 10.544, 17.142], [2.457, 7.914, 15.078], [2.974, 9.434, 14.209], [8.098, 2.647, 11.216], [9.42, 2.316, 12.313], [6.093, 7.054, 14.76], [7.375, 1.834, 16.344], [3.158, 0.272, 15.404], [6.631, 3.38, 16.404], [5.838, 9.532, 16.817]]}, "run_times": ["melt and quench of 2 cells with the learned potential PET-MAD, 64 runs (168 atoms): 2,478 to 6,967 s each on 4 vCPUs (AMD EPYC, Intel Xeon).", "r²SCAN relaxation, 127 runs (168 atoms): 91 to 1,007 s each on 16 vCPUs (AMD EPYC, Intel Xeon).", "HSE06 single point, 4 runs (168 atoms): 656 to 1,028 s each on 16 vCPUs (AMD EPYC, Intel Xeon)."]}